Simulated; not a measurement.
{"formula": "Mg2Ni6C", "space_group": "Fm-3m", "property": "electric field gradients and quadrupole couplings", "method": {"name": "r²SCAN", "program": "our DFT code", "known_error": "In our tests on 74 crystals, 83 quadrupole couplings of various elements lay typically 10% from the measured ones, and within 25% four times in five, though small ones can be far off."}, "notes": ["The gradients are for atoms at rest. Vzz is the tensor's principal value of largest size. A coupling is the size of eQVzz/h, for the isotope's tabulated quadrupole moment Q (Stone, IAEA, INDC(NDS)-0833, 2021).", "The gradient at Ni is less sure than the known error says. In our repeats of gradients over 0.3 × 10²¹ V/m² that passed our other checks, our DFT code's and VASP's sizes differed by over a quarter at 17 of 48 sites of Ni and 12 of 44 of Ir, against 4% of all others."], "structure": {"cell": {"a": 7.336}, "sites": [["Mg", "8c", 0.25, 0.25, 0.25], ["Ni", "24e", 0.2564, 0, 0], ["C", "4a", 0, 0, 0]], "relaxed_in": "r²SCAN", "starting_structure": "a calculated one from the Alexandria database"}, "values": {"sites": {"Mg": {"Vzz_1e21_V_per_m2": 0.0}, "Ni": {"Vzz_1e21_V_per_m2": 1.78, "asymmetry": 0.0, "Vzz_axis": "along ⟨100⟩ (towards a neighbouring C)", "isotope": "61Ni", "quadrupole_coupling_size_MHz": 6.99, "highest_NQR_line_MHz": 3.5}, "C": {"Vzz_1e21_V_per_m2": 0.0}}}, "ground_state": {"method": "r²SCAN", "program": "our DFT code", "energy_above_hull_meV_per_atom": 0, "magnetic_order": "none"}, "notes_on_the_results": {"notes": ["Among the atoms of Ni, Vzz lies along 3 different directions.", "By Löwdin's projections, Ni's d orbitals hold 8.93 electrons, and dxy + dx²−y² − (dxz + dyz)/2 − dz² is +0.31, with z along the axis of Vzz. These counts move charge from anions to cations, so they compare only between sites with like neighbours, and to about 0.03 electron. A positive imbalance makes Vzz more positive, but uneven p orbitals, which aren't counted, often outweigh it."]}, "run_times": {"this_property": ["Our DFT code, r²SCAN single point with electric field gradients, 2 runs (9 atoms): 12 s (12×12×12 k-mesh) and 21 s (16×16×16 k-mesh) on 4 vCPUs (AMD EPYC).", "Our DFT code, r²SCAN single point (9 atoms, 1,024 k-points): 11 s on 4 vCPUs (AMD EPYC).", "Together these used 2.9 vCPU-minutes."]}}